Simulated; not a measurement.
{"formula": "HfZrFe2Ir2Al2", "space_group": "P-4m2", "property": "orbital make-up of the electronic states", "method": {"name": "r²SCAN, with Löwdin's projections of the states", "program": "our DFT code", "known_error": "In our tests on 61 crystals, our DFT code and VASP agreed within 0.05 eV on a centre and 1 point on a share nine times in ten, but another choice of orbitals often changes a share by 10 to 60% of itself, and typically moves a centre by 0.1 eV, or by 0.3 for an early metal's d and 0.7 for a metal's p."}, "notes": ["Our DFT code projects the states on free atoms' orbitals, made orthogonal by Löwdin's method, and our own script averages over energy, so counts and shares are approximate.", "A shell's centre is the mean energy of the middle 80% of its filled states, over all its element's atoms, and its marks are the means around their 10% and 90% points. Its count includes its share of the bonds, so a formally empty shell has one too.", "The shares of the highest filled and the lowest empty state are means over any states that are degenerate with them. Those within 0.3 eV can differ, since a flatter band nearby can outweigh that state.", "The rest of the states lies in shells that aren't named, such as most elements' outer s, or in no orbital, as between the atoms. Most metals' empty p shells aren't projected on, so their neighbours' counts and shares take in part of that weight.", "These states are calculated without spin–orbit coupling, which would split Hf 5d and Ir 5d.", "The remaining notes are on the crystal's structure and ground state.", "r²SCAN puts the magnetic metals Cr, Fe and Co too low in energy beside many of their compounds, so one that has been made can seem unstable, most of all where that element is among its competing phases.", "In an intermetallic compound, boride, carbide or silicide of a transition metal, the gap in r²SCAN can be too wide as well as too narrow."], "values": {"filled_shells": {"Hf 5d": {"electrons_per_atom": 3.1, "centre_eV": -3.14, "lower_mark_eV": -5.9, "upper_mark_eV": -1.0}, "Zr 4d": {"electrons_per_atom": 3.1, "centre_eV": -3.06, "lower_mark_eV": -5.8, "upper_mark_eV": -1.1}, "Fe 3d": {"electrons_per_atom": 7.0, "centre_eV": -1.32, "lower_mark_eV": -3.1, "upper_mark_eV": -0.7}, "Ir 5d": {"electrons_per_atom": 8.0, "centre_eV": -3.5, "lower_mark_eV": -5.1, "upper_mark_eV": -1.6}, "Al 3p": {"electrons_per_atom": 2.4, "centre_eV": -3.57, "lower_mark_eV": -6.1, "upper_mark_eV": -1.1}}, "shares_within_0.3_eV_of_the_valence_band_top_percent": {"Fe 3d": 40, "Ir 5d": 13, "Hf 5d": 13, "Zr 4d": 13, "Al 3p": 11, "the rest": 9}, "shares_within_0.3_eV_of_the_conduction_band_bottom_percent": {"Fe 3d": 67, "Ir 5d": 20, "Al 3p": 4, "Zr 4d": 3, "Hf 5d": 3, "the rest": 2}, "shares_of_the_highest_filled_state_percent": {"Fe 3d": 34, "Zr 4d": 21, "Hf 5d": 20, "Ir 5d": 13, "the rest": 11}, "shares_of_the_lowest_empty_state_percent": {"Fe 3d": 79, "Ir 5d": 21}}, "structure": {"cell": {"a": 4.359, "c": 6.166}, "sites": [["Hf", "1a", 0, 0, 0], ["Zr", "1c", 0.5, 0.5, 0.5], ["Fe", "2g", 0, 0.5, 0.2486], ["Ir", "2g", 0, 0.5, 0.7518], ["Al", "1b", 0.5, 0.5, 0], ["Al", "1d", 0, 0, 0.5]], "relaxed_in": "r²SCAN", "starting_structure": "a calculated one from the Open Quantum Materials Database"}, "ground_state": {"method": "r²SCAN", "program": "our DFT code", "energy_above_hull_meV_per_atom": 87, "magnetic_order": "none"}, "notes_on_the_results": {"notes": ["Energies are from the valence-band top, and states are counted down to −12 eV, or −17 for Hf 5d, Zr 4d and Al 3p. A shell may have gaps between its marks, so its centre is a mean and needn't be a level. Weight in a distant band can pull a mark far out, and the centre too."]}, "run_times": {"this_property": ["Our DFT code, r²SCAN single point with density of states (8 atoms, 245 k-points, 1,521-point k-mesh for the density of states): 12 s on 16 vCPUs (AMD EPYC)."]}}